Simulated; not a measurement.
{"formula": "Mg2Co2P", "space_group": "P4/mbm", "property": "magnetic ordering temperature, exchange couplings and magnons", "method": {"name": "r²SCAN linear response, with a classical Monte Carlo", "program": "The DFT code and UppASD 6.0.2"}, "notes": ["The spins are turned slightly, with all the electrons free to relax, and the energy is mapped on E = −Σ J e·e over pairs of unit vectors, so a positive J favours parallel spins.", "The Curie–Weiss temperature is much rougher than an ordering temperature, and can have the wrong sign where couplings compete.", "A coupling's neighbours are the number of such pairs that an atom of its first site has, on average.", "The remaining notes are on the crystal's structure and ground state.", "r²SCAN puts the magnetic metals Cr, Fe and Co too low in energy beside many of their compounds, so one that has been made can seem unstable, most of all where that element is among its competing phases.", "r²SCAN can give a metal moments that are too large, or that the real one lacks, and can choose the wrong order."], "caution": "Some of these results are doubtful; see the notes after them.", "values": {"neel_temperature_K": 554, "mean_field_temperature_K": 950, "curie_weiss_temperature_K": 767, "model_keeps_the_order": true, "magnon_bandwidth_meV": 819, "fastest_magnon_speed_km_per_s": 41, "mean_spins_with_what_they_induce_μB": {"Co": 1.05}, "chief_couplings": [{"pair": "Co–Co", "distance_Å": 2.35, "neighbours": 1, "spins": "parallel", "J_meV": 128.7}, {"pair": "Co–Co", "distance_Å": 3.13, "neighbours": 4, "spins": "parallel", "J_meV": 15.2}, {"pair": "Co–Co", "distance_Å": 4.2, "neighbours": 2, "spins": "opposed", "J_meV": -10.1}, {"pair": "Co–Co", "distance_Å": 4.42, "neighbours": 2, "spins": "parallel", "J_meV": 8.6}, {"pair": "Co–Co", "distance_Å": 5.38, "neighbours": 4, "spins": "parallel", "J_meV": 4.2}, {"pair": "Co–Co", "distance_Å": 5.76, "neighbours": 4, "spins": "parallel", "J_meV": -3.8}, {"pair": "Co–Co", "distance_Å": 5.8, "neighbours": 1, "spins": "parallel", "J_meV": 13.3}]}, "structure": {"cell": {"a": 5.761, "c": 4.198}, "sites": [["Mg", "4g", 0.1688, 0.6688, 0], ["Co", "4h", 0.3559, 0.8559, 0.5], ["P", "2b", 0, 0, 0.5]], "relaxed_in": "r²SCAN", "starting_structure": "a calculated one from the Alexandria database"}, "ground_state": {"method": "r²SCAN", "program": "dft", "energy_above_hull_meV_per_atom": 208, "magnetic_order": "antiferromagnetic"}, "notes_on_the_results": {"notes": ["In this calculation it is a metal.", "All of one atom's couplings add up to: Co +246 meV. In such a sum each counts as positive where it favours this order. The model fades them out between 12 and 24 Å, and each sum is of the faded ones, though the chief couplings are given whole. In the model, parallel spins lie 24 meV per spin above this order, with the structure held.", "In the model this order is stable against every small turn, so no spiral, canting or other order lies lower.", "Moments this small change their size as they turn, which the model leaves out, so the temperatures may be wrong by a factor of two or more.", "The magnons are from linear spin-wave theory without anisotropy. The higher magnons would be broadened by the electrons' spin flips. The model holds these small moments at a fixed size, so its magnons may be far off.", "The response is on a k-mesh of 432 points, with a smearing of 0.1 eV.", "A metal's distant couplings converge slowly. In our test on 142 metals of up to 16 atoms, by the force theorem, a k-mesh 1.5 times as fine, with the couplings faded out by 36 Å, changed the mean-field temperature by a median 1%. It changed those stiffnesses and magnon speeds that we would give as values by a median 3%, and one in ten by over 14%, and it reversed the order's stability against small turns in 9 of the metals."]}, "run_times": {"this_property": ["r²SCAN single point (20 atoms, 64 k-points, spin-polarised, light settings): 14 s on 4 vCPUs (Intel Xeon).", "r²SCAN single point with exchange couplings (20 atoms, 432 k-points, spin-polarised): 12 min on 16 vCPUs (Intel Xeon).", "UppASD, classical Heisenberg Monte Carlo temperature scan with the model's ground state and spin waves (8 spins and 6,640 couplings per cell, supercells of some thousands of spins): 5.0 min on 4 vCPUs (AMD EPYC).", "Together these used 3.6 vCPU-hours."]}}